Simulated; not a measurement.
{"formula": "NaInNpS4", "space_group": "Imma", "property": "refractive index and optical absorption", "method": {"name": "r²SCAN+rVV10 by independent particles, moved to HSE06's gap, without excitons, local fields, phonons or spin–orbit coupling", "program": "dft", "known_error": "We have no test on magnets, and in our tests on 54 other crystals with direct gaps over 1.2 eV, it missed the refractive index measured below the gap by 3% on average."}, "notes": ["Spin–orbit coupling, which is left out, splits a partly filled f shell, and may change the gap and this spectrum markedly.", "The onsets share the error of HSE06's gap. We have no test on such magnets, and in our tests on four magnetic dioxides of actinides HSE06 missed the measured gap by 0.3 eV on average.", "The remaining notes are on the crystal's structure and ground state.", "A partly filled 5f shell has several states in r²SCAN, and a calculation can end in one that is up to 0.1 eV per atom above the lowest, with another gap and another ranking of the magnetic orders.", "The ground state's moments on neptunium are the spins alone, without the orbital moments that spin–orbit coupling brings. The real moments on neptunium, and their order, may be quite different, or they may vanish.", "r²SCAN puts the filled 5f levels of neptunium too high and the empty ones too low, so the real gap may be much wider than r²SCAN's.", "r²SCAN+rVV10 can choose the wrong magnetic order, or give one to a crystal that really has none."], "caution": "Some of these results are doubtful; see the notes after them.", "values": {"refractive_index_at_long_wavelengths": 2.29, "electronic_permittivity": 5.24, "refractive_index_at_589_nm": 2.42, "refractive_index_at_589_nm_by_polarisation": {"along a": 2.35, "along b": 2.52, "along c": 2.39}, "birefringence_at_long_wavelengths": 0.131, "birefringence_at_589_nm": 0.176, "abbe_number": null, "onset_of_direct_absorption_at_1_per_μm_eV": 2.64, "onset_above_band_gap_eV": 0.21, "onset_of_direct_absorption_at_10_per_μm_eV": 3.7, "direct_absorption_at_589_nm_per_μm": 0, "efficiency_of_an_ideal_solar_cell_0.5_μm_thick_by_direct_absorption_percent": 9.8}, "structure": {"cell": {"a": 7.712, "b": 8.261, "c": 11.079}, "sites": [["Na", "4e", 0, 0.25, 0.6422], ["In", "4c", 0.25, 0.25, 0.25], ["Np", "4a", 0, 0, 0], ["S", "8h", 0, 0.0365, 0.2447], ["S", "8i", 0.2265, 0.25, 0.0047]], "relaxed_in": "r²SCAN+rVV10", "starting_structure": "a calculated one from the Alexandria database"}, "ground_state": {"method": "r²SCAN+rVV10", "program": "dft", "energy_above_hull_meV_per_atom": 87, "magnetic_order": "antiferromagnetic"}, "notes_on_the_results": {"notes": ["Every transition is moved up by 1.32 eV, which makes the least direct gap 2.46 eV, as in HSE06. The band gap in HSE06 is 2.43 eV, and without phonons nothing is absorbed between the two.", "The transition across r²SCAN+rVV10's least direct gap is forbidden or nearly so: its Kane energy 2|p|²/m is under 0.01 eV. The first transition at that point whose mean Kane energy is 1 eV or more lies 2.53 eV higher.", "Some polarisation reaches 1 per μm at 2.46 eV, and at 3.04 eV all of them do, a spread of 0.57 eV. By axis, it is first reached at 2.77 eV along a, 2.59 eV along b and 2.47 eV along c. In between, the strongest absorption falls back to 1.1 per μm, at 2.56 eV.", "Up to 9 eV, the mean ε₂, smoothed by 0.1 eV, has peaks of 5.8 at 5.8 eV and 7.0 at 8.1 eV.", "The mean index rises by 0.1271 from 656 to 486 nm, for an Abbe number of 11.2, which doesn't count, since the crystal absorbs at or near those wavelengths.", "Sunlight (AM1.5G) offers 7.1 mA/cm² above the band gap of 2.43 eV, of which a film 500 nm thick on a mirror, with no reflection at its front, absorbs 5.0. With only the radiative loss of a perfect absorber with that gap, a film's efficiency would be 9.8%. That is as uncertain as the absorption near the edge.", "The shift exceeds the gap that it corrects, so the strength of the absorption near the edge is uncertain. Where that absorption is strong, the index is uncertain too, even at long wavelengths. In a magnet one shift for all transitions is crude, and those within an ion's own shell, which colour many such crystals, are missing. With Np, spin–orbit coupling could lower the edge by anything from almost nothing to about 1.2 eV, and no value from this spectrum is corrected for that. If p, d or f levels of Np form a band edge, spin–orbit coupling mixes them, which can brighten a weak or forbidden transition, though not one that parity forbids, and can shrink the spread between polarisations. r²SCAN+rVV10 misplaces the f levels of Np, so the transitions from or to them are unreliable.", "The order of its spins splits polarisations that the given structure makes alike, so the spread of the onsets is unsure, and the birefringence may owe something to that order."]}, "run_times": {"this_property": ["HSE06 single point with band energies, 2 runs (28 atoms, 15 k-points, bands at 7 k-points, spin-polarised): 10 to 12 min each on 32 vCPUs (AMD EPYC).", "PBEsol+U single point, 2 runs (28 atoms, 4 k-points, spin-polarised): 11 to 42 s each on 4 vCPUs (AMD EPYC).", "PBEsol+U single point (28 atoms, 4 k-points, spin-polarised): 69 s on 16 vCPUs (Intel Xeon).", "PBEsol+U search for the lowest filling of the orbitals (28 atoms, 4 k-points, spin-polarised, light settings): 3.1 min on 4 vCPUs (AMD EPYC).", "r²SCAN+rVV10 single point with independent-particle optics, 2 runs (28 atoms, 64 k-points, spin-polarised): 5.0 min (1 k-point for the optics, 90 empty bands) and 40 min (176 empty bands, k·p interpolation between the k-points) on 16 vCPUs (AMD EPYC).", "Together these used 24 vCPU-hours."]}}